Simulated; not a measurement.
{"formula": "LuBiO3", "space_group": "C2/c", "property": "band gap", "method": {"name": "HSE06, without phonons or spin–orbit coupling, but for the values that name the coupling", "program": "dft", "known_error": "In our tests on 56 compounds of Tl, Pb or Bi, HSE06 without spin–orbit coupling missed the measured gap by 0.5 eV on average, and was usually too wide."}, "notes": ["The change that spin–orbit coupling makes to the gap is from HSE06 made self-consistent with it.", "In our tests on 16 gaps under 4 eV, HSE06 with the coupling was 0.2 eV narrower than measured on average, and it can be 1 eV narrower in an ionic crystal.", "Coordinates of k are in the reciprocal axes of the conventional cell."], "structure": {"cell": {"a": 10.25, "b": 6.096, "c": 10.459, "beta": 108.45}, "sites": [["Lu", "4c", 0.25, 0.25, 0], ["Lu", "4e", 0, 0.2497, 0.25], ["Bi", "8f", 0.1362, 0.1689, 0.6347], ["O", "8f", 0.0774, 0.1713, 0.0792], ["O", "8f", 0.1489, 0.0356, 0.8274], ["O", "8f", 0.1673, 0.4593, 0.368]], "relaxed_in": "r²SCAN", "starting_structure": "a calculated one from the Alexandria database"}, "values": {"band_gap_eV": 4.1, "gap_type": "indirect", "valence_top_at": "zone-boundary point k = (0.5, 0.5, −0.5)", "conduction_bottom_at": "zone-boundary point k = (1, 0, 0)", "least_direct_gap_eV": 4.25, "least_direct_gap_at": "zone-boundary point k = (1, 0, 0)", "band_gap_with_spin_orbit_eV": 3.88, "least_direct_gap_with_spin_orbit_eV": 4.01}, "ground_state": {"method": "r²SCAN", "program": "dft", "energy_above_hull_meV_per_atom": 31, "band_gap_eV": 3.33, "band_gap_with_spin_orbit_eV": 3.02, "magnetic_order": "none"}, "notes_on_the_results": {"notes": ["The remaining notes are on the crystal's structure and ground state.", "The crystal's relaxation began in space group Cc with 20 atoms in the primitive cell, and ended within 0.03 Å of the higher symmetry of space group C2/c."]}, "run_times": {"this_property": ["HSE06 single point with band energies, 2 runs (20 atoms): 52 s (15 k-points, bands at 3 k-points) and 68 s (18 k-points, bands at 6 k-points) on 16 vCPUs (AMD EPYC).", "HSE06+SOC single point with band energies (20 atoms, 15 k-points, bands at 3 k-points): 4.6 min on 32 vCPUs (AMD EPYC).", "Together these used 3.0 vCPU-hours."]}}